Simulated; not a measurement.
{"material": "amorphous Ge₄₇S₂₉Te₂₄", "nominal_atomic_percent": {"Ge": 47.0, "S": 29.0, "Te": 24.0}, "how_its_cells_were_made": "A learned potential (a NEP) cooled 6 melts of about 100 atoms (starting temperature 1200 K) at 0.7 to 2.1 K/ps, under 0.3 GPa, and another, PET-MAD, annealed them. VASP, in r²SCAN+rVV10 without spin, then relaxed each glass's atoms and volume at 0 K. The melts were cooled under a load, which was chosen to bring six trial glasses near their measured densities. So fast a quench leaves more disorder than a real glass has, and the composition may really crystallise or unmix.", "cell": "Number 2 of 6. One cell's values scatter about the glass's.", "atoms_in_the_cell": {"Ge": 47, "S": 29, "Te": 24}, "structure": {"method": "A learned potential's quench, last relaxed in r²SCAN+rVV10 by our DFT code.", "cubic_cell_side_angstrom": 13.984, "positions_angstrom": {"Ge": [[11.34, 0.38, 9.88], [0.22, 1.09, 4.39], [2.83, 7.37, 4.91], [11.1, 1.6, 2.3], [9.81, 9.75, 1.02], [11.08, 11.89, 10.29], [11.12, 11.12, 6.62], [11.11, 9.05, 12.96], [3.2, 2.73, 9.35], [12.22, 3.14, 12.87], [4.68, 5.99, 3.76], [10.27, 5.79, 6.52], [6.57, 9.36, 12.78], [9.81, 12.02, 3.6], [7.69, 7.54, 8.42], [4.73, 8.16, 0.03], [7.35, 12.86, 6.24], [8.23, 3.52, 0.04], [0.19, 6.42, 12.29], [2.81, 9.66, 0.21], [2.87, 11.15, 6.73], [3.69, 11.6, 12.86], [3.2, 2.97, 3.56], [12.79, 2.74, 8.71], [7.57, 7.11, 1.08], [8.89, 8.42, 4.73], [1.11, 8.74, 12.68], [4.17, 0.6, 8.16], [4.04, 12.06, 8.78], [2.49, 3.84, 5.79], [8.02, 8.96, 10.7], [1.93, 11.19, 10.01], [0.06, 7.72, 7.49], [7.01, 13.87, 10.6], [5.09, 13.02, 5.05], [7.64, 11.39, 9.87], [10.01, 0.11, 13.12], [0.58, 11.53, 5.8], [1.32, 8.76, 3.46], [0.57, 5.16, 2.76], [3.77, 1.22, 13.3], [12.08, 5.07, 9.32], [5.2, 1.58, 2.77], [9.05, 0.19, 2.61], [5.91, 5.34, 11.49], [13.41, 11.04, 9.53], [7.48, 4.69, 5.22]], "S": [[3.63, 0.54, 5.94], [11.21, 11.18, 2.06], [13.13, 12.3, 7.44], [9.61, 11.94, 8.53], [2.19, 9.04, 10.74], [12.22, 2.13, 4.16], [9.91, 12.03, 12.3], [5.23, 10.69, 11.45], [4.73, 13.41, 2.86], [1.47, 1.82, 2.65], [12.7, 9.05, 8.8], [9.73, 4.94, 4.58], [10.38, 8.07, 6.36], [4.13, 10.95, 4.91], [4.91, 13.25, 13.69], [1.98, 12.58, 11.82], [8.28, 0.35, 0.52], [0.38, 12.89, 4.0], [2.1, 10.47, 2.17], [8.32, 10.59, 4.55], [0.25, 7.4, 2.07], [11.16, 1.4, 7.89], [10.91, 13.0, 5.23], [13.68, 9.65, 4.89], [3.0, 4.89, 2.32], [1.21, 5.7, 5.25], [12.34, 5.24, 6.99], [10.3, 9.26, 10.89], [5.31, 2.33, 0.68]], "Te": [[0.82, 2.03, 6.84], [4.18, 4.58, 7.56], [12.44, 0.61, 0.16], [0.7, 5.82, 9.72], [6.83, 0.88, 8.04], [9.98, 7.55, 2.5], [5.47, 8.27, 2.55], [9.34, 1.7, 11.17], [13.23, 10.53, 13.0], [5.33, 7.0, 9.61], [6.27, 10.77, 7.7], [0.68, 4.18, 13.58], [7.47, 10.85, 0.8], [2.8, 8.54, 7.34], [4.03, 5.81, 13.22], [7.5, 1.67, 4.15], [11.66, 6.52, 13.01], [6.68, 7.38, 5.65], [5.39, 2.73, 11.04], [10.74, 3.95, 1.21], [8.44, 5.6, 12.2], [7.05, 4.79, 2.21], [8.52, 4.89, 8.21], [13.76, 1.19, 10.63]]}}, "density": {"method": "The volume that VASP's r²SCAN+rVV10 gave after the learned potential's quench.", "known_error": "It was about 4% under the measured density in 32 chalcogenide glasses and films.", "g_per_cm3": 4.5}, "thermal_conductivity": {"method": "Calculated by the harmonic theory of Allen and Feldman, in r²SCAN+rVV10 without spin, by our plane-wave PAW DFT code. That relaxed the cell's atoms again at its volume, to 0.003 eV/Å, and found its force constants by perturbation theory, at 300 eV and Γ. They were interpolated to 4×4×4 wavevectors. The long-ranged forces of the Born charges are left out in this cell, where the filled and empty levels at that k-point, which may be a defect's, lie within 0.5 eV, and the levels there are smeared by 0.05 eV. A mode's diffusivity sums its couplings to the others by the heat flux, and we gave that sum's delta function a Gaussian's standard deviation of 0.45 meV, which is four spacings of the lower half of the modes. The modes have Bose–Einstein statistics, and the structure is frozen at every temperature. Anharmonicity, the long free paths of sound waves, any electrons' heat and a film's interfaces are left out.", "known_error": "It usually reads low, and it failed its check on changes. For about 35 chalcogenide glasses and films at room temperature, it gave a median of about 0.75 of the measured value, and 0.6 to 1.15 for eight in ten. Most bulk selenides read about 0.7, as did Ge₂Sb₂Te₅, the best-measured film, while one laboratory's films and two Te-rich glasses mostly read high. It followed the changes among bulk Ge–Ga–Se glasses, but among like tellurides it did worse than assuming none. Other temperatures are unchecked, and many such glasses soften or crystallise below 600 K.", "at_300_k_w_per_m_k": 0.19, "along_x_y_and_z_at_300_k_w_per_m_k": [0.175, 0.185, 0.209], "by_temperature_w_per_m_k": {"100 K": 0.167, "150 K": 0.18, "200 K": 0.185, "250 K": 0.188, "300 K": 0.19, "400 K": 0.191, "500 K": 0.192, "600 K": 0.193}}, "notes_on_the_results": {"remarks": ["1 of the 6 melts showed Bragg peaks at first, and ended amorphous only when cooled again, faster."]}, "run_times": ["r²SCAN+rVV10 relaxation, perturbation theory and Allen–Feldman sums in our DFT code (100 atoms): 742 s on 16 vCPUs (AMD EPYC)."]}